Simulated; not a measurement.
{"formula": "YbGa4", "space_group": "C2/m", "property": "phonon-limited electrical resistivity", "method": {"name": "An attempt at harmonic phonons and their coupling to the electrons by linear response in r²SCAN, without spin–orbit coupling, and then at the Boltzmann equation, whose result our own script scales to the converged plasma energy", "program": "dft", "known_error": "In our tests, several metals that have been made had an imaginary phonon in PBEsol, and of the 48 that didn't, three had one in r²SCAN."}, "notes": ["The DFT code relaxed the crystal again in r²SCAN, where its volume is the same. Linear response gave its harmonic phonons and their coupling to the electrons, on a mesh that stands for a supercell 18 Å wide. The electrons' smearing of 0.4 eV, with which the phonons were calculated, can hide a weak charge-density wave. For the sums over the Fermi surface, the phonons and their coupling were interpolated onto a much denser mesh.", "r²SCAN treats the f electrons of Yb as ordinary band electrons, which is wrong where they are nearly localised. Their repulsion, which is left out, makes them heavier and scatters the carriers, so the real resistivity may be several times higher. Spin–orbit coupling is left out, which may matter with Yb.", "The remaining notes are on the crystal's structure and ground state.", "r²SCAN binds trivalent Yb too weakly, by about 0.6 eV for each Yb atom beyond its usual error, and divalent YbCl₂ by 0.4, in our tests against measurement. It also puts Yb's filled 4f levels too high, which narrows the gap of a compound of divalent Yb or closes it."], "caution": "Some of these results are doubtful; see the notes after them.", "structure": {"cell": {"a": 6.074, "b": 6.045, "c": 6.025, "beta": 119.03}, "sites": [["Yb", "2a", 0, 0, 0], ["Ga", "4h", 0, 0.2313, 0.5], ["Ga", "4i", 0.4056, 0, 0.7702]], "relaxed_in": "r²SCAN", "starting_structure": "a measured one from the Crystallography Open Database"}, "values": {"resistivity_300K_microohm_cm": null}, "ground_state": {"method": "r²SCAN", "program": "dft", "energy_above_hull_meV_per_atom": 0, "magnetic_order": "none"}, "notes_on_the_results": {"notes": ["No value is given. Its phonons are real at the calculated wavevectors but come out imaginary between them, as they do in a crystal that is nearly unstable, or on a mesh that is too coarse. There were 3 runs, in which the phonons' mesh, the k-points and the Fermi surface's mesh stood for supercells of the following widths. At 12, 36 and 96 Å, some phonons came out imaginary between the calculated wavevectors, and λ was 0.34. At 14, 28 and 113 Å, some phonons came out imaginary between the calculated wavevectors. At 18, 35 and 106 Å, some phonons came out imaginary between the calculated wavevectors, and λ was 0.36. No larger mesh was tried, by our limits on a calculation's memory and time.", "The run's numbers follow all the same. They may be far off.", "By the Boltzmann equation, phonons give a perfect crystal 36.7 μΩ cm at 300 K, as the inverse of its mean conductivity. Its principal values are 29.2 at 1° to a, 30.0 along b and 71.0 at 30° to c.", "Carriers, in r²SCAN: a plasma energy of 3.20 eV, 0.27 states per eV per atom at the Fermi level, and a root mean square speed of 0.53 × 10⁶ m/s. The plasma energy is a root mean square over directions. Its principal values are 2.18 at 29° to c, 3.55 along b and 3.65 along a.", "Scattering: λ = 0.36, and λ_tr = 0.37 with each collision counted by how much it turns the current. Half of λ_tr comes from phonons under 7.1 meV. The lifetime, by Drude's formula, is 13.0 fs.", "In μΩ cm, the resistivity is 1207 λ_tr over the square of the plasma energy in eV, times 0.98 for how fully 300 K excites the phonons, and times 0.85 for the rest: the current favours the states that scatter least, and the bands change within kT of the Fermi level. With only the temperature and the phonons' excitation changed, as in Ziman's formula, it rises by 0.344% per K at 300 K, and falls to 7.86 μΩ cm at 77 K, where that formula errs high. Half of the resistivity at 77 K comes from phonons under 6.4 meV.", "The mean free path, weighted by the current, is 8.63 nm. A square wire 8 nm wide along a, the best of three directions at right angles, would have 53.4 μΩ cm, if its walls scatter every electron diffusely. Wires in other directions may differ: in our two tests on cubic metals, they gave up to 7% more in NiAl, and about twice as much in ReO₃.", "By Drude's formula, the resistivity is scaled from the plasma energy on the Fermi surface's mesh to the converged one. The mean free path isn't scaled, and its change with the mesh isn't given. With an eighth of the points on the mesh for the Fermi surface, the resistivity comes out 5% lower, and changes by up to 7% along single directions, and the wire's differs by 3%. That is usually mostly the coarser mesh's own error, and no error bar. The full mesh's density of states is within 3% of the converged one. These numbers are from the run at 18, 35 and 106 Å. At q = (0, 1, 0), q = (0.5, 0.5, 0), q = (0.5, 0.5, −0.5) and q = (1, 0, −0.5) in the reciprocal axes of the cell that is given, where a distortion would double the primitive cell, the phonons are merely interpolated, so an instability there could be missed. The usual correction of the interpolated phonons, from a finer mesh of k-points, couldn't be had, so they are interpolated plainly, which can put λ a fifth or more off.", "The remaining notes are on the crystal's structure and ground state.", "Spin–orbit coupling takes the ground state's density of states at the Fermi level from 0.24 to 0.37 per eV per atom."]}, "run_times": {"this_property": ["r²SCAN single point (5 atoms, 96 k-points): 6 s on 4 vCPUs (Intel Xeon).", "r²SCAN relaxation, 2 runs (5 atoms): 5 s (384 k-points, 4 steps) and 16 s (896 k-points, 5 steps) on 16 vCPUs (AMD EPYC).", "r²SCAN DFPT electron–phonon coupling with its ground state, Boltzmann resistivity and Eliashberg equations, 2 runs (5 atoms): 35 min (486 k-points, 18-point q-mesh, 9,216-point fine k- and q-mesh) and 99 min (360 k-points, 45-point q-mesh, 9,720-point fine k- and q-mesh) on 60 vCPUs (Intel Xeon).", "r²SCAN DFPT electron–phonon coupling with its ground state, Boltzmann resistivity and Eliashberg equations, completed despite an imaginary phonon (5 atoms, 240 k-points, 30-point q-mesh, 15,360-point fine k- and q-mesh): 4.4 h on 60 vCPUs (Intel Xeon).", "Together these used 396 vCPU-hours."]}}